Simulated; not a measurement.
{"material": "amorphous C₇₅Si₂₅ at 2.468 g/cm³", "family": "covalent amorphous films", "design": {"base": "C", "second": "Si", "second_percent": 25, "third": null, "third_percent": 0, "fourth": null, "fourth_percent": 0, "packing": 86}, "nominal_atomic_percent": {"C": 75.0, "Si": 25.0}, "method": "One cell of this glass, which learned potentials quenched from the melt and DFT then relaxed. One cell's values scatter about the glass's. Springs hindered gas molecules from forming while it was hot, and where there is Si they also hinder any O from bonding to C or H. The density is an input. So fast a quench leaves far more dangling bonds than a real film has, and the composition may really crystallise or unmix. VASP then calculated the cells in r²SCAN+rVV10 at one k-point, without spin. A cell counts as relaxed if no force is over 0.15 eV/Å. A learned potential proposes how the ions follow a strain or a field, and directions in which it slides are pinned. That can leave one cell's modulus a fifth too high. The moduli are Voigt's averages, an upper bound. Neighbours are counted within 0.4 Å of the sum of their covalent radii but not across four-membered rings, and their means are over the atoms other than hydrogen. The mean bond length averages each kind of bond's median, and leaves out bonds to hydrogen. The formation energy is from the elements' crystals and molecules, whose runs had their own cutoff and k-meshes, with no correction. The electrons' responses are plain r²SCAN's. The spectrum is of independent electrons on a finer mesh, with the empty bands raised by HSE06's shift. The index is at 633 nm, from ε∞ in a finite field, with that spectrum's dispersion. A defect's absorption can pull a cell's index below √ε∞.", "check_against_measurements": {"summary": "Against measurements on deposited films, at their measured densities, this method's mean error, and its root-mean-square error in a change, were: Young's modulus 15% high and 31% (9 cases, and 4 with no value); index 31% high and 76% (10 cases, and 7 with no value); dielectric constant κ 4% low and 23% (13 cases, and 1 with no value). Over amorphous materials of all sorts, they were 1% high and 2% for 50 bond lengths, and 1% high and 13% for 53 coordination numbers. The index did no better than predicting no change. No formation energy or thermal conductivity was compared.", "properties": {"Young's modulus": {"bar": "missed, with an error in a change of 31%, against a bar of 22% and 143% for predicting no change", "least_change_taken_as_resolved": "37%"}, "dielectric constant κ": {"bar": "missed, with an error in a change of 23%, against a bar of 15% and 40% for predicting no change", "least_change_taken_as_resolved": "27%"}, "mean bond length": {"bar": "missed, with an error in a change of 2.7% among films, against a bar of 2% and 22% for predicting no change", "least_change_taken_as_resolved": "4%"}, "mean coordination number": {"bar": "missed, with an error in a change of 13% (15% among films), against a bar of 10% and 69% for predicting no change", "least_change_taken_as_resolved": "17%"}}, "failed": {"refractive index": "an error in a change of 76%, against a bar of 3.5% and 18% for predicting no change"}}, "atoms_in_the_cell": {"C": 75, "Si": 25}, "density_g_per_cm3": 2.468, "youngs_modulus_gpa": 213.171, "mean_coordination": 3.4, "mean_bond_length_angstrom": 1.704, "formation_energy_ev_per_atom": 0.502, "pressure_gpa": -1.519, "bulk_modulus_gpa": 143.26, "shear_modulus_gpa": 85.132, "hse06_gap_between_levels_at_gamma_ev": 0.512, "failures": ["It gave no response to a field. Its gap in r²SCAN is under 0.25 eV, which is too narrow for a finite field."], "structure_from_the_learned_potential": {"cubic_cell_side_angstrom": 10.255, "positions_angstrom": {"C": [[1.221, 3.455, 8.789], [7.723, 5.851, 0.924], [3.194, 5.648, 4.756], [9.692, 1.071, 9.816], [2.871, 2.958, 0.919], [6.658, 6.509, 8.681], [4.763, 7.116, 0.827], [2.71, 9.833, 1.899], [7.739, 9.526, 1.179], [8.552, 9.371, 5.7], [3.717, 1.323, 3.377], [5.368, 0.46, 8.072], [8.246, 8.27, 1.413], [4.118, 4.764, 1.941], [4.536, 0.905, 5.726], [5.141, 5.503, 6.768], [2.178, 1.922, 5.386], [5.528, 5.225, 5.413], [6.475, 0.856, 10.227], [1.5, 6.166, 9.928], [10.029, 7.551, 6.588], [1.539, 8.936, 4.25], [5.392, 2.124, 1.666], [1.449, 9.354, 1.229], [7.027, 9.84, 10.244], [1.885, 4.222, 2.881], [0.168, 4.22, 9.276], [2.763, 0.922, 2.335], [4.557, 5.136, 4.404], [5.764, 0.439, 5.047], [4.375, 2.454, 0.747], [4.457, 1.041, 7.102], [1.938, 1.883, 1.532], [3.489, 2.462, 8.847], [5.036, 1.725, 3.026], [4.911, 5.091, 2.994], [9.917, 0.787, 2.534], [2.753, 5.494, 6.253], [9.543, 8.932, 6.57], [6.74, 8.947, 9.174], [3.797, 8.93, 1.824], [2.884, 4.046, 1.972], [5.536, 7.49, 1.985], [2.532, 3.349, 9.514], [9.511, 6.375, 5.98], [4.581, 2.167, 9.639], [7.126, 7.6, 9.476], [3.683, 7.989, 0.744], [5.548, 1.211, 9.256], [4.975, 8.631, 2.585], [1.251, 6.487, 3.72], [8.559, 6.443, 4.911], [3.384, 1.885, 7.581], [7.477, 1.579, 3.843], [6.041, 1.381, 3.93], [9.261, 3.393, 1.989], [1.077, 7.271, 7.037], [1.957, 7.61, 4.294], [0.2, 5.314, 6.13], [6.774, 1.718, 1.113], [4.093, 8.205, 5.447], [9.012, 8.124, 2.721], [2.242, 2.15, 6.824], [3.382, 1.173, 4.83], [1.39, 5.923, 6.618], [7.785, 7.261, 0.485], [0.019, 9.761, 7.565], [3.198, 7.188, 4.861], [3.737, 5.382, 7.21], [5.916, 9.396, 8.044], [5.907, 6.54, 7.521], [1.086, 2.724, 7.488], [2.039, 5.377, 3.765], [1.093, 2.464, 4.702], [0.426, 5.329, 10.212]], "Si": [[0.29, 9.345, 2.883], [2.987, 5.227, 9.01], [8.35, 2.495, 6.87], [9.427, 5.181, 1.431], [7.93, 8.177, 4.41], [2.717, 9.611, 5.5], [8.587, 3.77, 8.816], [4.685, 5.371, 0.251], [0.681, 2.617, 2.831], [1.987, 8.003, 10.24], [8.072, 0.73, 2.28], [8.243, 3.294, 3.578], [10.01, 1.299, 7.979], [7.6, 0.702, 5.566], [1.736, 8.862, 7.745], [6.879, 4.999, 9.71], [0.063, 3.442, 5.961], [8.517, 2.45, 0.443], [9.718, 6.485, 3.264], [9.611, 9.402, 9.356], [7.239, 5.243, 4.513], [6.507, 6.026, 2.501], [5.261, 8.103, 6.926], [5.588, 8.891, 4.288], [0.609, 0.746, 0.922]]}}, "structure_relaxed_by_dft": {"cubic_cell_side_angstrom": 10.255, "positions_angstrom": {"C": [[1.195, 3.411, 8.796], [7.666, 5.842, 0.907], [3.149, 5.636, 4.8], [9.702, 1.036, 9.792], [2.889, 2.966, 0.912], [6.639, 6.528, 8.64], [4.79, 7.166, 0.866], [2.707, 9.842, 1.972], [7.736, 9.522, 1.142], [8.6, 9.367, 5.683], [3.725, 1.337, 3.391], [5.391, 0.46, 8.066], [8.259, 8.273, 1.363], [4.106, 4.82, 1.923], [4.538, 0.872, 5.74], [5.127, 5.571, 6.757], [2.179, 1.894, 5.397], [5.52, 5.258, 5.406], [6.487, 0.876, 10.213], [1.486, 6.168, 9.932], [10.023, 7.51, 6.615], [1.418, 8.926, 4.271], [5.403, 2.178, 1.678], [1.461, 9.352, 1.263], [7.026, 9.851, 10.211], [1.909, 4.21, 2.891], [0.154, 4.186, 9.269], [2.777, 0.932, 2.349], [4.529, 5.181, 4.402], [5.779, 0.455, 5.062], [4.392, 2.483, 0.747], [4.469, 1.051, 7.106], [1.963, 1.9, 1.512], [3.501, 2.476, 8.851], [5.034, 1.786, 3.045], [4.872, 5.152, 3.009], [9.911, 0.817, 2.515], [2.734, 5.445, 6.298], [9.558, 8.891, 6.582], [6.774, 8.968, 9.122], [3.758, 8.88, 1.981], [2.904, 4.053, 1.965], [5.559, 7.517, 2.032], [2.54, 3.377, 9.498], [9.529, 6.346, 5.95], [4.599, 2.194, 9.631], [7.14, 7.622, 9.437], [3.66, 7.975, 0.856], [5.57, 1.232, 9.248], [4.955, 8.59, 2.722], [1.256, 6.487, 3.645], [8.619, 6.453, 4.829], [3.402, 1.895, 7.582], [7.483, 1.544, 3.849], [6.035, 1.395, 3.944], [9.251, 3.413, 1.999], [1.058, 7.213, 7.105], [1.874, 7.616, 4.273], [0.203, 5.287, 6.097], [6.791, 1.718, 1.116], [3.82, 8.152, 5.679], [9.05, 8.134, 2.646], [2.259, 2.13, 6.831], [3.387, 1.141, 4.836], [1.378, 5.861, 6.679], [7.761, 7.27, 0.444], [0.018, 9.732, 7.573], [3.112, 7.215, 4.944], [3.746, 5.399, 7.232], [5.956, 9.419, 7.981], [5.942, 6.582, 7.469], [1.075, 2.672, 7.496], [2.045, 5.371, 3.764], [1.09, 2.457, 4.708], [0.398, 5.332, 10.183]], "Si": [[0.277, 9.355, 2.84], [2.969, 5.261, 9.027], [8.349, 2.506, 6.859], [9.39, 5.186, 1.382], [8.045, 8.216, 4.334], [2.6, 9.595, 5.52], [8.551, 3.741, 8.834], [4.674, 5.436, 0.242], [0.676, 2.588, 2.837], [1.982, 7.996, 0.041], [8.061, 0.71, 2.268], [8.182, 3.278, 3.548], [10.028, 1.282, 7.954], [7.632, 0.682, 5.578], [1.74, 8.796, 7.805], [6.824, 5.015, 9.678], [0.081, 3.429, 5.979], [8.556, 2.409, 0.44], [9.74, 6.493, 3.178], [9.709, 9.338, 9.357], [7.246, 5.254, 4.517], [6.515, 6.027, 2.493], [5.455, 8.171, 6.639], [5.809, 8.897, 4.319], [0.631, 0.76, 0.903]]}}, "run_times": ["melt and quenches on learned NEPs in LAMMPS, and an anneal on PET-MAD-S 1.6, 6 runs (100 atoms): 3,554 to 4,284 s each on 4 vCPUs (AMD EPYC, Intel Xeon).", "r²SCAN+rVV10 relaxation in VASP, 5 runs (100 atoms): 269 to 1,449 s each on 16 vCPUs (AMD EPYC).", "r²SCAN response to a field in VASP (100 atoms): 2,216 s on 16 vCPUs (AMD EPYC).", "a step, with no result: 4,236 s on 16 vCPUs (Intel Xeon).", "r²SCAN+rVV10 force constants in VASP (100 atoms): 1,086 s on 16 vCPUs (AMD EPYC).", "r²SCAN+rVV10 elastic constants in VASP, 5 runs (100 atoms): 556 to 1,138 s each on 16 vCPUs (AMD EPYC).", "HSE06 levels in VASP, 3 runs (100 atoms): 68 to 104 s each on 16 vCPUs (AMD EPYC, Intel Xeon).", "r²SCAN optical spectrum in VASP, 3 runs (100 atoms): 311 to 555 s each on 16 vCPUs (AMD EPYC).", "r²SCAN response to a field in VASP, with no result, 2 runs: 37 to 64 s each on 16 vCPUs (AMD EPYC, Intel Xeon)."]}